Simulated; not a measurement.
{"formula": "Bi4GeTe7", "space_group": "P-3m1", "property": "an insulator's optical gap, which is its quasiparticle gap less the exciton's binding", "method": {"name": "G₀W₀ with the Wannier–Mott model, starting from the crystal as relaxed in r²SCAN+rVV10", "program": "dft", "as_run": ["Optical gap by G₀W₀, with the Wannier–Mott model in place of the Bethe–Salpeter equation, in the DFT code, from r²SCAN's states on its structure from r²SCAN+rVV10. Spin–orbit coupling, phonons and the ions' screening are left out."], "by_quantity": ["optical gap: G₀W₀ and the Wannier–Mott model, for the lowest exciton, which may be dark or indirect; with the binding by the Wannier–Mott model"], "in_general": "The lowest singlet exciton's binding energy is taken off G₀W₀'s gap from r²SCAN, which copper can make 1 eV too low. Spin–orbit coupling, phonons and the ions' screening are left out. The result missed 45 measured optical gaps above 3 eV by 0.4 eV on average, against HSE06's 0.8. It was 0.3 eV too high in d⁰ and f⁰ oxides under 5 eV, probably partly because our basis is incomplete, and averaged 0.3 too low above 5 eV. The DFT code calculates the quasiparticle levels and solves the equation. Our own scripts extrapolate both in k-points and basis, subtract the binding from the gap, and use the Wannier–Mott formula for an exciton that is too wide.", "caveats": ["No parameter was fitted to measurement, but r²SCAN is G₀W₀'s usual start here because it came nearest to measured gaps in tests, which may have included this crystal.", "The real crystal has Ge and Bi partly mixed. This is an ordered model of it."]}, "notes": ["Optical gap by G₀W₀, with the Wannier–Mott model in place of the Bethe–Salpeter equation, in the DFT code, from r²SCAN's states on its structure from r²SCAN+rVV10. Spin–orbit coupling, phonons and the ions' screening are left out."], "structure": {"cell": {"a": 4.359, "c": 24.436}, "sites": [["Bi", "2d", "1/3", "2/3", 0.1523], ["Bi", "2d", "1/3", "2/3", 0.4159], ["Ge", "1a", 0, 0, 0], ["Te", "1b", 0, 0, 0.5], ["Te", "2c", 0, 0, 0.2231], ["Te", "2d", "1/3", "2/3", 0.6549], ["Te", "2d", "1/3", "2/3", 0.9329]], "relaxed_in": "r²SCAN+rVV10", "starting_structure": "a calculated one from the Materials Project"}, "values": {"optical_gap_by_G₀W₀_and_the_Wannier–Mott_model_in_eV": "0.99 (with the binding by the Wannier–Mott model)", "energy_of_the_lowest_direct_exciton_by_G₀W₀_and_the_Wannier–Mott_model_in_eV": 0.99, "excess_of_the_least_direct_gap_over_the_band_gap_by_G₀W₀_before_the_exciton_in_eV": 0, "binding_energy_of_the_exciton_that_the_optical_gap_counts_in_eV": "0.0 (by the Wannier–Mott model)", "band_gap_by_G₀W₀_before_the_exciton_in_eV": 0.99, "is_found_to_have_a_dark_or_weak_lowest_exciton_with_no_bright_line_within_0.4_eV_(counted_as_no_if_its_brightness_isn't_calculated)": false}, "notes_on_the_results": {"notes": ["Band gap by G₀W₀: 0.99 eV, direct, at A.", "The bands' curvature at r²SCAN's least direct gap suggests an exciton with a radius of 172 Å, too wide for the equation's k-meshes, so the equation wasn't tried. The Wannier–Mott model stands in, with r²SCAN's masses and an electronic permittivity of 27.57 by perturbation theory. It gives a binding energy of 0.00 eV. The exciton's brightness isn't calculated.", "Optical gap: 0.99 eV, with a numerical error of about 0.06 eV.", "Spin–orbit coupling on Bi and Te can narrow the gap by tenths of an eV or more where their p or d states form a band edge, above all a degenerate one. It leaves r²SCAN with little or no gap, so its effect isn't estimated."], "on_the_method": {"caveats": ["The bands' curvature at r²SCAN's least direct gap suggests an exciton with a radius of 172 Å, too wide for the equation's k-meshes, so the equation wasn't tried. The Wannier–Mott model stands in, with r²SCAN's masses and an electronic permittivity of 27.57 by perturbation theory. It gives a binding energy of 0.00 eV."], "uncertainty_of_the_calculation": {"optical gap": "0.06 eV"}}}, "run_times": {"this_calculation": ["G₀W₀@r²SCAN quasiparticle energies with their ground state, 3 runs (12 atoms): from 14 s (16 k-points, 1,006 bands, 100 eV screening cutoff) to 36 s (4 k-points, 2,044 bands, 165 eV screening cutoff) on 16 vCPUs, summing to 85 s.", "G₀W₀@r²SCAN quasiparticle energies with their ground state, 2 runs (12 atoms, 4 k-points): 18 s (1,006 bands, 100 eV screening cutoff) and 40 s (1,092 bands, 105 eV screening cutoff) on 4 vCPUs (AMD EPYC).", "G₀W₀@r²SCAN quasiparticle energies with their ground state (12 atoms, 4 k-points, 3,937 bands, 260 eV screening cutoff): 96 s on 60 vCPUs (Intel Xeon).", "r²SCAN+rVV10 single point with band energies (12 atoms, 98 k-points, bands at 5 k-points): 15 s on 4 vCPUs (AMD EPYC).", "r²SCAN single point, 2 runs (12 atoms): 7 s (27 k-points) and 13 s (144 k-points) on 4 vCPUs (AMD EPYC).", "r²SCAN single point with band energies, 2 runs (12 atoms): 8 s (98 k-points, bands at 39 k-points) and 8 s (144 k-points, bands at 53 k-points) on 16 vCPUs (AMD EPYC).", "r²SCAN single point with band energies, 3 runs (12 atoms): from 11 s (98 k-points, bands at 3 k-points) to 25 s (98 k-points, bands at 1 k-point) on 4 vCPUs (AMD EPYC), summing to 49 s.", "r²SCAN DFPT permittivity and Born charges with their ground state (12 atoms, 144 k-points, 432-point k-mesh for the field's response in a reduced basis): 8.8 min on 16 vCPUs (Intel Xeon).", "r²SCAN+SOC single point with band energies (12 atoms, 36 k-points, with a search for the band edges over many further k-points): 22 s on 16 vCPUs (AMD EPYC).", "Together these used 4.6 vCPU-hours."]}}